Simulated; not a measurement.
{"formula": "SiS2", "space_group": "P2_1/c", "property": "refractive index and optical absorption", "method": {"name": "r²SCAN+rVV10 by independent particles, moved to HSE06's gap, without excitons, local fields, phonons or spin–orbit coupling", "program": "dft", "known_error": "In our tests on 54 crystals with direct gaps over 1.2 eV, it missed the refractive index measured below the gap by 3% on average, while Abbe numbers were about a quarter too high, and absorption near the edge was often only half the measured."}, "notes": ["Local fields would lower the index and the absorption most for light polarised perpendicular to its layers. In our tests on four layered semiconductors, that index less the one within the layers was 0.2 to 0.6 too high, so a large birefringence may be half the real one, and a small one many times too small or of the wrong sign.", "Coordinates of k are in the reciprocal axes of the conventional cell.", "The remaining notes are on the crystal's structure and ground state.", "A crystal with this formula and space group has been made, but this one began from another, predicted structure, and needn't have the same arrangement of atoms.", "The gap in r²SCAN+rVV10 is typically 20 to 30% too narrow, by our tests."], "structure": {"cell": {"a": 6.526, "b": 15.585, "c": 11.505, "beta": 90.95}, "sites": [["Si", "4e", 0.1611, 0.1574, 0.2836], ["Si", "4e", 0.1665, 0.5064, 0.2888], ["Si", "4e", 0.3351, 0.1485, 0.7246], ["Si", "4e", 0.3371, 0.6959, 0.219], ["S", "4e", 0.0869, 0.6765, 0.1001], ["S", "4e", 0.1551, 0.032, 0.2091], ["S", "4e", 0.1663, 0.2479, 0.1458], ["S", "4e", 0.223, 0.1064, 0.8891], ["S", "4e", 0.2808, 0.0353, 0.6247], ["S", "4e", 0.3306, 0.6124, 0.3655], ["S", "4e", 0.3439, 0.6752, 0.7807], ["S", "4e", 0.4182, 0.1716, 0.3984]], "relaxed_in": "r²SCAN+rVV10", "starting_structure": "a guess, made by putting other elements into another crystal's structure, and relaxing or resizing it with learned potentials"}, "values": {"refractive_index_at_long_wavelengths": 2.12, "electronic_permittivity": 4.51, "refractive_index_at_589_nm": 2.19, "refractive_index_at_589_nm_by_polarisation": {"nearly perpendicular to the ab plane": 2.13, "at 3° from a": 2.2, "along b": 2.24}, "birefringence_at_long_wavelengths": 0.101, "birefringence_at_589_nm": 0.118, "abbe_number": 24, "onset_of_direct_absorption_at_1_per_μm_eV": 4.42, "onset_above_band_gap_eV": 0.3, "onset_of_direct_absorption_at_10_per_μm_eV": 4.86, "direct_absorption_at_589_nm_per_μm": 0, "efficiency_of_an_ideal_solar_cell_0.5_μm_thick_by_direct_absorption_percent": 0.0}, "ground_state": {"method": "r²SCAN+rVV10", "program": "dft", "energy_above_hull_meV_per_atom": 0, "magnetic_order": "none"}, "notes_on_the_results": {"notes": ["Every transition is moved up by 0.68 eV, which makes the least direct gap 4.12 eV, as in HSE06. That is also its band gap.", "The transition across r²SCAN+rVV10's least direct gap, at a point near k = (0.01, 0, −0.35), is forbidden or nearly so: its Kane energy 2|p|²/m is under 0.01 eV. The first transition at that point whose mean Kane energy is 1 eV or more lies 0.98 eV higher.", "Direct absorption that is under 1 per μm, but can still matter in a thick piece, begins at the least direct gap of 4.12 eV.", "Some polarisation reaches 1 per μm at 4.38 eV, and at 4.54 eV all of them do, a spread of 0.16 eV. The first polarisation lies along b and the last at 9° from c, 90° apart.", "Up to 11 eV, the mean ε₂, smoothed by 0.1 eV, has a peak of 9.6 at 7.7 eV.", "The onsets share the error of HSE06's gap. In our tests on crystals other than halides to which it gave 4 to 6 eV, HSE06 missed 14 measured band gaps by 0.4 eV on average, nearly always too narrow, and 28 edges of absorption by as much, either way."]}, "run_times": {"this_property": ["HSE06 single point with band energies (48 atoms, 4 k-points, bands at 7 k-points): 32 s on 32 vCPUs (AMD EPYC).", "r²SCAN+rVV10 single point with independent-particle optics (48 atoms, 16 k-points, 8-point k-mesh for the optics, 341 bands, k·p interpolation between the k-points): 68 s on 16 vCPUs (AMD EPYC).", "r²SCAN+rVV10 single point with independent-particle optics (48 atoms, 16 k-points, 1 k-point for the optics, 94 empty bands): 52 s on 16 vCPUs (AMD EPYC).", "Together these used 49 vCPU-minutes."]}}